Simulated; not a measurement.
{"formula": "TaCo2", "space_group": "Fd-3m", "property": "phonon-limited electrical resistivity", "method": {"name": "An attempt at harmonic phonons and their coupling to the electrons by linear response in r²SCAN, without spin–orbit coupling", "program": "dft", "known_error": "In our tests, several metals that have been made had an imaginary phonon in PBEsol, and of the 48 that didn't, three had one in r²SCAN."}, "notes": ["The run wasn't on the structure given, but on the one to which it relaxes again in r²SCAN without moments.", "The remaining notes are on the crystal's structure and ground state.", "A real form can lie above another if it is made at high pressure or temperature. DFT can also misrank two forms, as r²SCAN puts rutile above anatase, and hcp Co above bcc.", "r²SCAN puts the magnetic metals Cr, Fe and Co too low in energy beside many of their compounds, so one that has been made can seem unstable, most of all where that element is among its competing phases.", "r²SCAN can give a metal moments that are too large, or that the real one lacks, and can choose the wrong order."], "caution": "The crystal's structure or ground state is in some doubt; see the notes after the results.", "values": {"resistivity_300K_microohm_cm": null}, "structure": {"origin_choice": 2, "cell": {"a": 6.754}, "sites": [["Ta", "8a", 0.125, 0.125, 0.125], ["Co", "16d", 0.5, 0.5, 0.5]], "relaxed_in": "r²SCAN", "starting_structure": "a measured one from the Crystallography Open Database"}, "ground_state": {"method": "r²SCAN", "program": "dft", "energy_above_hull_meV_per_atom": 34, "magnetic_order": "ferromagnetic"}, "notes_on_the_results": {"notes": ["No value is given. The ground state has moments, which a run in PBEsol didn't keep, and this calculation is of the crystal without them.", "In r²SCAN it has an imaginary harmonic phonon, of 9.2i meV at Γ. The crystal may distort, or be held by its atoms' own motion, or the functional may be wrong. Over the three modes of that frequency, Co has 100% of the atoms' mean square displacement. Of the mean square motion between Co and its nearest neighbours (Co), nearly all is across the bonds.", "The remaining notes are on the crystal's structure and ground state.", "Another structure of this formula, one built by analogy in space group I4/mmm, lies 12 meV per atom below the crystal."]}, "run_times": {"this_property": ["r²SCAN single point, 2 runs (6 atoms): 6 s (5×5×5 k-mesh) and 7 s (11×11×11 k-mesh) on 4 vCPUs (Intel Xeon).", "r²SCAN relaxation (6 atoms, 8×8×8 k-mesh, 6 steps): 14 s on 4 vCPUs (Intel Xeon).", "r²SCAN DFPT electron–phonon coupling with its ground state, Boltzmann resistivity and Eliashberg equations, stopped early after an imaginary phonon (6 atoms, 432 k-points, 16-point q-mesh): 40 s on 16 vCPUs (AMD EPYC).", "Together these used 12 vCPU-minutes."]}}